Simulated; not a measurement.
{"formula": "Rb2NaErF6", "space_group": "Fm-3m", "property": "large polarons", "method": {"name": "r²SCAN, by Fröhlich's model and Feynman's solution of it, from the band masses, the Born charges and the vibrations at Γ", "program": "our DFT code", "known_error": "In our tests on six simple semiconductors and halides, the electrons' coupling lay within 20% of the value that follows from measurements in five (listed by Devreese, arXiv:cond-mat/0004497) and was half of it in CuCl (whose measured phonon we took from memory), and holes, edges of d or f bands and compounds of Pb, Bi or Po weren't tested; none of those tests used our PAW files with 4f in the core."}, "notes": ["With 4f held in the core, the band edges are those of the other electrons, and the real crystal may have a 4f level between them.", "Masses are in electron masses, at the polar phonons' energy from each band edge, and α is the Fröhlich coupling. The model leaves out short-range forces, which can trap a carrier whatever its α.", "The remaining notes are on the crystal's structure and ground state.", "Er is calculated as trivalent, with its 4f electrons held in the core, so their moment and levels are left out. Its PAW file is pslibrary's, regenerated with an added f projector that was set by agreement with VASP.", "The gap in r²SCAN is usually too narrow, but the 4f levels that are left out, above all Pr's and Tb's, can really lie inside a wide gap, and make the real one narrower still."], "caution": "Some of these results are doubtful; see the notes after them.", "values": {"electron_frohlich_coupling": null, "electron_polaron_binding_meV": null, "electron_polaron_mass_m_e": null, "hole_frohlich_coupling": null, "hole_polaron_binding_meV": null, "hole_polaron_mass_m_e": null, "mean_longitudinal_polar_phonon_meV": null}, "structure": {"cell": {"a": 8.78}, "sites": [["Rb", "8c", 0.25, 0.25, 0.25], ["Na", "4a", 0, 0, 0], ["Er", "4b", 0.5, 0.5, 0.5], ["F", "24e", 0.2569, 0, 0]], "relaxed_in": "r²SCAN", "starting_structure": "a calculated one from the Materials Project"}, "ground_state": {"method": "r²SCAN", "program": "our DFT code", "energy_above_hull_meV_per_atom": 0, "magnetic_order_without_4f_moments": "none"}, "notes_on_the_results": {"notes": ["A vibration at Γ is too near zero to tell whether the crystal would distort. It lies at 27i cm⁻¹, and its kinetic energy is 100% F.", "ε∞ is 2.06. What follows is for the undistorted crystal, and leaves out any vibration that stays imaginary with the long wave's own field. By the others, 1/ε∞ − 1/ε₀, as a mean over directions, is 0.382. The longitudinal polar modes that screen most lie between 12 and 59 meV. One mean stands for them only roughly. Of all this, only ε∞ counts as a value.", "Electrons, at Γ: the conductivity mass is 0.50, and α uses ⟨√m⟩² = 0.50. Summed over the polar modes, α is 5.78, and with a mean phonon of 32 meV the length √(ħ/2mω) is 15.4 Å. The polaron is bound by 206 meV, and its mass is 3.0. The polaron's binding and mass are unsure, since so strongly coupled a carrier may well trap itself and hop, which a large polaron's model doesn't describe. None of these numbers for the electrons counts as a value, since the crystal may distort.", "Holes, at Γ: the conductivity mass is 5.3, and α uses ⟨√m⟩² = 6.4, over 3 bands. Summed over the polar modes, α is 20.72, and with a mean phonon of 32 meV the length √(ħ/2mω) is 4.3 Å. The polaron is bound by 1550 meV, and its mass is 29000. With the band's anisotropy, the coupling is taken to add to the polaron's mass as α = 23.29 would in a round band. The bands' mixing, which is left out, would make the polaron heavier. By direction and band, the masses run from about 3.3 to 52 or more, so one mass stands for them only roughly. The polaron's binding and mass are unsure, since so strongly coupled a carrier may well trap itself and hop, which a large polaron's model doesn't describe. None of these numbers for the holes counts as a value, since the crystal may distort."]}, "run_times": {"this_property": ["Our DFT code, r²SCAN DFPT Γ-point phonons, permittivity and Born charges with their ground state (10 atoms, 4×4×4 k-mesh): 2.7 min on 4 vCPUs (AMD EPYC).", "Our DFT code, r²SCAN single point with band energies (10 atoms, 4×4×4 k-mesh, bands at 49 k-points): 9 s on 4 vCPUs (AMD EPYC).", "Together these used 11 vCPU-minutes."]}}